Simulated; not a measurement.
{"formula": "C6H12FeN8O8", "space_group": "P-1", "property": "refractive index and optical absorption", "method": {"name": "r²SCAN+rVV10 by independent particles, moved to HSE06's gap, without excitons, local fields, phonons or spin–orbit coupling", "program": "dft"}, "notes": ["Local fields would lower the index and the absorption most for light polarised perpendicular to its chains.", "The onsets share the error of HSE06's gap. In our tests on eight compounds of Cr, Fe, Co or Ni without moments, HSE06's gap was always wider than the measured one, by 0.5 to 2.3 eV, about as much as it lay above plain r²SCAN's.", "Coordinates of k are in the reciprocal axes of the conventional cell.", "The remaining notes are on the crystal's structure and ground state.", "The gap in r²SCAN+rVV10 is typically 20 to 30% too narrow, by our tests."], "caution": "Some of these results are doubtful; see the notes after them.", "values": {"refractive_index_at_long_wavelengths": 1.88, "electronic_permittivity": 3.55, "refractive_index_at_589_nm": 2.02, "refractive_index_at_589_nm_by_polarisation": {"at 23° from a": 1.53, "at 24° from b": 2.1, "at 51° from c": 2.34}, "birefringence_at_long_wavelengths": 0.641, "birefringence_at_589_nm": 0.808, "abbe_number": 5.7, "onset_of_direct_absorption_at_1_per_μm_eV": 2.9, "onset_above_band_gap_eV": 0.01, "onset_of_direct_absorption_at_10_per_μm_eV": 2.92, "direct_absorption_at_589_nm_per_μm": 0, "efficiency_of_an_ideal_solar_cell_0.5_μm_thick_by_direct_absorption_percent": 5.8}, "structure": {"cell": {"a": 6.52, "b": 6.706, "c": 8.409, "alpha": 109.97, "beta": 89.68, "gamma": 107.39}, "sites": [["Fe", "1a", 0, 0, 0], ["C", "2i", 0.1384, 0.6901, 0.1041], ["C", "2i", 0.1464, 0.4863, 0.1027], ["C", "2i", 0.1182, 0.2045, 0.3826], ["O", "2i", 0.3194, 0.6101, 0.5243], ["O", "2i", 0.3126, 0.0683, 0.9848], ["O", "2i", 0.3615, 0.5623, 0.7654], ["O", "2i", 0.4199, 0.068, 0.6873], ["N", "2i", 0.0072, 0.2929, -0.0015], ["N", "2i", 0.0575, 0.1221, 0.2381], ["N", "2i", 0.1782, 0.2709, 0.5456], ["N", "2i", 0.2906, 0.4911, 0.6139], ["H", "2i", 0.2532, 0.8417, 0.189], ["H", "2i", 0.266, 0.4804, 0.188], ["H", "2i", 0.3584, 0.0798, 0.8732], ["H", "2i", 0.3258, 0.1246, 0.6366], ["H", "2i", 0.3837, 0.9087, 0.6206], ["H", "2i", 0.4157, 0.1856, 0.0767]], "relaxed_in": "r²SCAN+rVV10", "starting_structure": "a measured one from the Crystallography Open Database"}, "ground_state": {"method": "r²SCAN+rVV10", "program": "dft", "energy_above_hull_meV_per_atom": 387, "magnetic_order": "none"}, "notes_on_the_results": {"notes": ["The shift to HSE06's gap, of 1.38 eV, is probably set by d or f levels. It would then be false for the other transitions, and this spectrum far from the real one.", "Every transition is moved up by 1.38 eV, which makes the least direct gap 2.90 eV, as in HSE06. That is also its band gap, to within 0.02 eV.", "The transition across r²SCAN+rVV10's least direct gap, at the zone-boundary point k = (0.5, 0, −0.5), is weak: its Kane energy 2|p|²/m is 0.49 eV, as a mean over polarisations. The first transition at that point whose mean Kane energy is 1 eV or more lies 2.78 eV higher. But absorption is strong just above that gap, so the transition across the least direct gap doesn't describe the edge.", "Some polarisation reaches 1 per μm at 2.90 eV, and each has done so by 4.40 eV. But they don't all reach it at once until 5.35 eV.", "Up to 10 eV, the mean ε₂, smoothed, has 6 peaks, of which the lowest in energy and the most prominent are 6.0 at 3.5 eV, 6.4 at 5.8 eV, 3.6 at 6.8 eV and 2.7 at 9.8 eV.", "Sunlight (AM1.5G) offers 2.5 mA/cm² above the band gap of 2.89 eV, of which a film 500 nm thick on a mirror, with no reflection at its front, absorbs 2.4. With only the radiative loss of a perfect absorber with that gap, a film's efficiency would be 5.8%.", "If this gap lies between the filled and the empty d levels of Fe, HSE06 may overstate it, since in pyrite it sets such levels over 1 eV farther apart than GW does (Zhang and Jiang, 2021, Front. Chem. 9, 747972). The onsets would then be too high, and the index too low.", "The remaining notes are on the crystal's structure and ground state.", "Its volume ends 12% smaller and its cell's b ends 7% shorter than in the measured structure from which it began. The calculation leaves out thermal and zero-point expansion.", "An atom of Fe has a shortest bond of 1.88 Å, against 2.08 in the starting structure. So it may have ended in a lower spin state than the real crystal's, and then the structure, moments and gap aren't the real one's."], "on_the_method": {"known_error": "In our test on pyrite, in which so large a shift was set by d levels, this method put the edge of absorption over 1 eV too high."}}, "run_times": {"this_property": ["HSE06 single point with band energies (35 atoms, 36 k-points, bands at 6 k-points): 34 s on 16 vCPUs (AMD EPYC).", "r²SCAN+rVV10 single point with independent-particle optics, 2 runs (35 atoms, 60 k-points): 21 s (1 k-point for the optics, 51 empty bands) and 3.4 min (87 empty bands) on 16 vCPUs (AMD EPYC).", "Together these used 70 vCPU-minutes."]}}